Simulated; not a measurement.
{"material": "amorphous Ti₃₉Ga₃₁Nb₂₀Al₁₀ oxide", "family": "optical oxide films and glasses", "design": {"base": "Ti", "second": "Al", "second_percent": 10, "third": "Nb", "third_percent": 20, "fourth": "Ga", "fourth_percent": 31}, "nominal_atomic_percent": {"Al": 3.45, "Ga": 10.71, "Nb": 6.91, "O": 65.46, "Ti": 13.47}, "method": "One cell of this glass, which learned potentials quenched from the melt and DFT then relaxed. One cell's values scatter about the glass's. Springs kept the hot anions from pairing. So fast a quench leaves more disorder than a real glass has, and the composition may really crystallise or unmix. VASP then calculated the cells in r²SCAN+rVV10 at one k-point, without spin. A cell counts as relaxed if no force is over 0.15 eV/Å. A learned potential proposes how the ions follow a strain or a field, and directions in which it slides are pinned. That can leave one cell's modulus a fifth too high. The moduli are Voigt's averages, an upper bound. Neighbours are counted within 1.32 times the cation's usual distance to its three nearest anions, and their means are over the cations. The mean bond length averages each kind of bond's median. The formation energy is from the elements' crystals and molecules, whose runs had their own cutoff and k-meshes, with no correction. The electrons' responses are plain r²SCAN's. The spectrum is of independent electrons on a finer mesh, with the empty bands raised by HSE06's shift. Tauc's line is fitted where α is 30,000 to 200,000 per cm, and no gap is given where it ends well below the cells' lowest transitions. The index is at 633 nm, from ε∞ in a finite field, with that spectrum's dispersion.", "check_against_measurements": {"summary": "Against measurements on dense films and bulk glasses of oxides and oxynitrides, this method's mean error, and its root-mean-square error in a change, were: density 1% low and 5% (45 cases); Young's modulus 18% low and 21% (29 cases); index 1% high and 3% (34 cases); dielectric constant κ 3% low and 37% (76 cases); Tauc gap 13% low and 23% (31 cases, and 1 with no value). Over amorphous materials of all sorts, they were 1% high and 2% for 50 bond lengths, and 1% high and 13% for 53 coordination numbers. No formation energy or thermal conductivity was compared.", "properties": {"density": {"bar": "met", "least_change_taken_as_resolved": "12%"}, "Young's modulus": {"bar": "missed, with an error in a change of 21% (23% among films), against a bar of 11% and 64% for predicting no change", "least_change_taken_as_resolved": "26%"}, "refractive index": {"bar": "missed, with an error in a change of 4.1% among films, against a bar of 3.5% and 19% for predicting no change", "least_change_taken_as_resolved": "7%"}, "dielectric constant κ": {"bar": "missed, with an error in a change of 37% (45% among films), against a bar of 15% and 90% for predicting no change", "least_change_taken_as_resolved": "57%"}, "Tauc gap": {"bar": "missed, with an error in a change of 23%, against a bar of 9% and 39% for predicting no change", "least_change_taken_as_resolved": "26%"}, "mean bond length": {"bar": "missed, with an error in a change of 2.7% among films, against a bar of 2% and 22% for predicting no change", "least_change_taken_as_resolved": "4%"}, "mean coordination number": {"bar": "missed, with an error in a change of 13% (15% among films), against a bar of 10% and 69% for predicting no change", "least_change_taken_as_resolved": "17%"}}}, "atoms_in_the_cell": {"Al": 3, "Ga": 10, "Nb": 7, "O": 65, "Ti": 14}, "density_g_per_cm3": 4.675, "youngs_modulus_gpa": 118.447, "mean_coordination": 5.559, "mean_bond_length_angstrom": 1.952, "formation_energy_ev_per_atom": -2.852, "static_dielectric_constant": 20.942, "refractive_index": 2.246, "tauc_gap_ev": 4.092, "bulk_modulus_gpa": 104.652, "shear_modulus_gpa": 45.162, "electronic_dielectric_constant": 4.796, "hse06_gap_between_levels_at_gamma_ev": 4.219, "failures": [], "structure_from_the_learned_potential": {"cubic_cell_side_angstrom": 10.386, "positions_angstrom": {"Al": [[3.585, 7.736, 6.686], [5.878, 6.199, 4.816], [5.832, 9.934, 6.706]], "Ga": [[1.498, 5.426, 5.095], [0.333, 7.442, 7.017], [0.311, 9.149, 9.778], [7.279, 4.103, 6.789], [7.708, 1.625, 8.601], [7.056, 4.387, 10.27], [5.212, 0.759, 3.78], [8.378, 0.343, 3.316], [3.409, 3.197, 5.25], [4.588, 8.461, 3.786]], "Nb": [[1.839, 3.922, 2.025], [0.192, 6.56, 1.345], [5.449, 10.368, 0.595], [3.288, 7.637, 9.742], [9.641, 5.02, 8.586], [8.992, 7.446, 4.022], [7.15, 7.181, 7.588]], "O": [[2.928, 9.286, 5.547], [6.275, 5.665, 6.541], [1.547, 7.84, 0.074], [5.507, 4.813, 3.83], [7.923, 8.448, 6.499], [1.95, 4.229, 6.416], [4.852, 2.496, 4.252], [9.57, 8.226, 0.541], [9.133, 6.411, 7.296], [7.51, 7.829, 9.273], [4.137, 3.612, 6.98], [0.484, 7.401, 3.067], [1.158, 0.286, 10.254], [10.187, 8.918, 8.031], [4.006, 1.409, 9.932], [7.614, 6.498, 4.657], [2.771, 2.267, 1.478], [5.431, 8.3, 7.397], [0.408, 2.508, 3.137], [5.671, 7.125, 3.022], [10.187, 8.375, 5.387], [1.682, 5.449, 0.854], [6.471, 2.647, 7.603], [4.5, 0.705, 7.25], [0.129, 4.813, 2.513], [5.492, 9.748, 4.976], [3.097, 3.633, 9.397], [8.152, 8.946, 3.444], [9.0, 3.566, 7.422], [9.041, 0.823, 1.671], [3.772, 4.455, 1.759], [10.064, 5.486, 4.85], [0.7, 3.669, 8.575], [7.546, 5.2, 8.618], [4.226, 9.184, 10.126], [4.132, 6.67, 0.611], [9.445, 1.121, 8.092], [1.163, 10.151, 3.53], [2.523, 1.576, 5.248], [1.894, 7.045, 5.896], [0.714, 0.446, 6.419], [2.909, 7.9, 3.21], [0.665, 2.913, 0.584], [5.496, 1.625, 1.597], [2.716, 8.885, 7.947], [7.415, 0.297, 7.066], [8.691, 6.654, 2.19], [7.755, 3.753, 4.947], [6.582, 0.605, 9.658], [8.294, 2.917, 10.135], [5.501, 3.509, 9.692], [6.634, 6.089, 0.65], [8.384, 3.383, 2.63], [6.959, 1.397, 3.674], [10.366, 2.809, 5.499], [3.512, 6.424, 8.146], [9.466, 5.549, 0.008], [6.752, 9.066, 1.139], [4.651, 9.916, 2.538], [4.49, 7.151, 5.269], [2.447, 4.332, 3.945], [2.039, 1.606, 8.09], [0.955, 6.073, 8.276], [6.161, 3.965, 1.653], [9.291, 0.521, 4.911]], "Ti": [[6.572, 3.296, 3.493], [9.368, 2.501, 1.303], [0.256, 2.305, 7.29], [0.825, 1.216, 4.536], [4.516, 2.959, 0.82], [7.734, 7.646, 0.735], [2.022, 1.795, 10.049], [2.461, 4.74, 8.109], [9.157, 10.03, 6.612], [4.667, 2.475, 8.271], [5.248, 5.722, 1.946], [2.655, 0.134, 6.954], [1.675, 8.553, 4.242], [9.567, 3.847, 4.116]]}}, "structure_relaxed_by_dft": {"cubic_cell_side_angstrom": 10.369, "positions_angstrom": {"Al": [[3.605, 7.716, 6.68], [5.878, 6.192, 4.79], [5.845, 9.897, 6.683]], "Ga": [[1.507, 5.434, 5.076], [0.374, 7.432, 7.03], [0.272, 9.17, 9.785], [7.28, 4.088, 6.804], [7.723, 1.593, 8.593], [7.059, 4.373, 10.261], [5.177, 0.778, 3.775], [8.354, 0.329, 3.293], [3.394, 3.203, 5.281], [4.574, 8.456, 3.783]], "Nb": [[1.833, 3.938, 2.023], [0.168, 6.574, 1.362], [5.378, 10.368, 0.594], [3.246, 7.62, 9.722], [9.659, 5.003, 8.585], [8.968, 7.435, 4.066], [7.16, 7.161, 7.57]], "O": [[2.958, 9.279, 5.514], [6.276, 5.663, 6.525], [1.498, 7.836, 0.084], [5.481, 4.811, 3.812], [7.917, 8.388, 6.385], [1.993, 4.223, 6.372], [4.869, 2.515, 4.321], [9.517, 8.248, 0.573], [9.142, 6.408, 7.311], [7.515, 7.798, 9.252], [4.11, 3.589, 7.067], [0.459, 7.396, 3.096], [1.113, 0.34, 10.22], [10.154, 8.908, 8.026], [3.975, 1.423, 9.897], [7.61, 6.398, 4.599], [2.745, 2.282, 1.463], [5.43, 8.278, 7.386], [0.381, 2.499, 3.113], [5.674, 7.131, 3.006], [10.2, 8.39, 5.404], [1.679, 5.475, 0.872], [6.479, 2.589, 7.558], [4.508, 0.663, 7.241], [0.1, 4.819, 2.504], [5.524, 9.735, 4.951], [3.068, 3.671, 9.487], [8.119, 8.914, 3.45], [9.013, 3.548, 7.417], [9.036, 0.808, 1.651], [3.768, 4.463, 1.768], [10.046, 5.488, 4.868], [0.746, 3.651, 8.543], [7.545, 5.155, 8.581], [4.154, 9.183, 10.103], [4.113, 6.669, 0.6], [9.462, 1.107, 8.084], [1.163, 10.123, 3.513], [2.532, 1.555, 5.225], [1.917, 7.045, 5.884], [0.725, 0.443, 6.393], [2.9, 7.832, 3.204], [0.646, 2.952, 0.581], [5.412, 1.634, 1.603], [2.695, 8.849, 7.909], [7.429, 0.239, 7.093], [8.659, 6.652, 2.199], [7.751, 3.721, 4.963], [6.514, 0.644, 9.636], [8.296, 2.904, 10.117], [5.505, 3.492, 9.66], [6.613, 6.082, 0.635], [8.367, 3.388, 2.631], [6.931, 1.406, 3.606], [0.011, 2.819, 5.48], [3.531, 6.401, 8.132], [9.447, 5.553, 0.006], [6.704, 9.088, 1.127], [4.584, 9.915, 2.53], [4.496, 7.136, 5.258], [2.425, 4.314, 3.916], [2.066, 1.619, 8.048], [0.988, 6.036, 8.258], [6.155, 3.956, 1.646], [9.269, 0.533, 4.893]], "Ti": [[6.572, 3.304, 3.507], [9.36, 2.499, 1.319], [0.265, 2.299, 7.265], [0.823, 1.21, 4.508], [4.488, 2.991, 0.802], [7.691, 7.646, 0.774], [1.987, 1.853, 10.011], [2.526, 4.695, 8.102], [9.163, 9.982, 6.58], [4.718, 2.392, 8.273], [5.238, 5.721, 1.942], [2.646, 0.134, 6.929], [1.689, 8.535, 4.237], [9.554, 3.856, 4.108]]}}, "run_times": ["melt and quench on the learned potential PET-MAD-S 1.6 (with VASP's single points, to correct its pressure), 6 runs (96 to 104 atoms): 5,961 to 7,660 s each on 4 vCPUs (AMD EPYC).", "r²SCAN+rVV10 relaxation in VASP, 6 runs (96 to 104 atoms): 1,222 to 16,218 s each on 16 vCPUs (AMD EPYC).", "r²SCAN response to a field in VASP, 4 runs (96 to 104 atoms): 1,176 to 3,071 s each on 16 vCPUs (AMD EPYC).", "r²SCAN+rVV10 force constants in VASP, 4 runs (96 to 104 atoms): 815 to 3,652 s each on 16 vCPUs (AMD EPYC).", "r²SCAN+rVV10 elastic constants in VASP, with no result: 7,175 s on 16 vCPUs (AMD EPYC).", "HSE06 levels in VASP, 4 runs (96 to 104 atoms): 238 to 399 s each on 16 vCPUs (AMD EPYC).", "r²SCAN optical spectrum in VASP, 4 runs (96 to 104 atoms): 544 to 1,121 s each on 16 vCPUs (AMD EPYC, Intel Xeon).", "r²SCAN+rVV10 elastic constants in VASP, 5 runs (96 to 104 atoms): 1,735 to 3,147 s each on 16 vCPUs (AMD EPYC)."]}